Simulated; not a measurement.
{"formula": "CaCoN3", "space_group": "C2/m", "property": "magnetic ordering temperature, exchange couplings and magnons", "method": {"name": "r²SCAN linear response, with a classical Monte Carlo", "program": "The DFT code and UppASD 6.0.2", "known_error": "On insulators it came within a fifth of the measured ordering temperature for 10 of 16 in our first test, but within a quarter for only 3 of 11 in a second, where it gave 0.5 to 5 times the measured one."}, "notes": ["The spins are turned slightly, with all the electrons free to relax, and the energy is mapped on E = −Σ J e·e over pairs of unit vectors, so a positive J favours parallel spins.", "The magnons are from linear spin-wave theory without anisotropy.", "The response is on a k-mesh of 96 points, with 212 empty bands and a smearing of 0.05 eV.", "The Curie–Weiss temperature is much rougher than an ordering temperature, and can have the wrong sign where couplings compete.", "A coupling's neighbours are the number of such pairs that an atom of its first site has, on average.", "With the same couplings, quantum spins S would have mean-field and Curie–Weiss temperatures (S + 1)/S times as large as these classical ones.", "The remaining notes are on the crystal's structure and ground state.", "r²SCAN can choose the wrong magnetic order, or give one to a crystal that really has none."], "caution": "Some of these results are doubtful; see the notes after them.", "structure": {"cell": {"a": 11.216, "b": 3.69, "c": 7.451, "beta": 107.27}, "sites": [["Ca", "4i", 0.1752, 0, 0.3034], ["Co", "4i", 0.4557, 0, 0.3474], ["N", "4i", 0.3524, 0, 0.9481], ["N", "4i", 0.3769, 0, 0.5298], ["N", "4i", 0.3906, 0, 0.1108]], "relaxed_in": "r²SCAN", "starting_structure": "a calculated one from the Open Quantum Materials Database"}, "values": {"neel_temperature_K": null, "mean_field_temperature_K": 978, "curie_weiss_temperature_K": -1080, "model_keeps_the_order": true, "magnon_bandwidth_meV": 289, "fastest_magnon_speed_km_per_s": 110, "slowest_magnon_speed_km_per_s": 6.0, "mean_spins_with_what_they_induce_μB": {"Co": 0.77}, "chief_couplings": [{"pair": "Co–Co", "distance_Å": 2.19, "neighbours": 1, "spins": "opposed", "J_meV": -240.8}, {"pair": "Co–Co", "distance_Å": 3.69, "neighbours": 2, "spins": "opposed", "J_meV": -5.7}, {"pair": "Co–Co", "distance_Å": 4.29, "neighbours": 2, "spins": "parallel", "J_meV": -2.3}, {"pair": "Co–Co", "distance_Å": 5.55, "neighbours": 1, "spins": "opposed", "J_meV": -8.8}, {"pair": "Co–Co", "distance_Å": 6.11, "neighbours": 2, "spins": "half opposed", "J_meV": -2.7}]}, "ground_state": {"method": "r²SCAN", "program": "dft", "energy_above_hull_meV_per_atom": 29, "magnetic_order": "antiferromagnetic"}, "notes_on_the_results": {"notes": ["With all its spins parallel, the crystal lies 86 meV per spin above this order in r²SCAN, which is far less than in the model. So its spins don't follow the model, and none of these values can be relied on.", "In this calculation it is an insulator. That is judged on a k-mesh, between whose points so narrow a gap may close.", "All of one atom's couplings add up to: Co +253 meV. In such a sum each counts as positive where it favours this order. The model fades them out between 7 and 14 Å, and each sum is of the faded ones, though the chief couplings are given whole. In the model, parallel spins lie 266 meV per spin above this order, with the structure held.", "This order isn't quite stable in the model, but cooling it in UppASD finds nothing that is lower by a thousandth of its energy.", "In a classical Monte Carlo (UppASD) it orders at 52 K, against 978 K in mean field. Many other orders have almost the same energy, and the order in which the simulated sample began may only be frozen in, so the Monte Carlo's figure is an upper bound.", "The remaining notes are on the crystal's structure and ground state.", "Without a U, the gap in r²SCAN of a compound with moments on an open d shell can be several times too narrow."]}, "run_times": {"this_property": ["r²SCAN single point (20 atoms, 60 k-points, spin-polarised, light settings): 10 s on 16 vCPUs (AMD EPYC).", "r²SCAN single point with exchange couplings (20 atoms, 96 k-points, spin-polarised): 25 min on 16 vCPUs (AMD EPYC).", "UppASD, classical Heisenberg Monte Carlo temperature scan with the model's ground state and spin waves (4 spins and 302 couplings per cell, supercells of some thousands of spins): 23 s on 16 vCPUs (Intel Xeon).", "Together these used 6.9 vCPU-hours."]}}